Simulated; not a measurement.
{"formula": "Ba3AuBi3", "space_group": "Imm2", "property": "orbital make-up of the electronic states", "method": {"name": "r²SCAN+rVV10, with Löwdin's projections of the states", "program": "our DFT code", "known_error": "In our tests on 61 crystals, our DFT code and VASP agreed within 0.05 eV on a centre and 1 point on a share nine times in ten, but another choice of orbitals often changes a share by 10 to 60% of itself, and typically moves a centre by 0.1 eV, or by 0.3 for an early metal's d and 0.7 for a metal's p."}, "notes": ["Our DFT code projects the states on free atoms' orbitals, made orthogonal by Löwdin's method, and our own script averages over energy, so counts and shares are approximate.", "A shell's centre is the mean energy of the middle 80% of its filled states, over all its element's atoms, and its marks are the means around their 10% and 90% points. Its count includes its share of the bonds, so a formally empty shell has one too.", "Energies are from the Fermi level, and states are counted down to −12 eV, or −17 for Ba 5p, Bi 6s and Bi 6p. A shell may have gaps between its marks, so its centre is a mean and needn't be a level. Weight in a distant band can pull a mark far out, and the centre too.", "Densities of states are of both spins, and are converged to about 5%, except beside narrow peaks and in dips. Those at the Fermi level are averaged over about 0.1 eV, so beside a steep edge they take in its tail.", "The rest of the states lies in shells that aren't named, such as most elements' outer s, or in no orbital, as between the atoms. Most metals' empty p shells aren't projected on, so their neighbours' counts and shares take in part of that weight.", "The empty d shell of Ba is projected on for the shares, and not for the counts.", "The d shell of Ba is wide enough to take in part of the neighbours' states, so its weight at the Fermi level can be too high.", "These states are calculated without spin–orbit coupling, which would split Au 5d, Ba 5p and Bi 6p."], "caution": "Some of these results are doubtful; see the notes after them.", "structure": {"cell": {"a": 4.981, "b": 5.03, "c": 21.234}, "sites": [["Ba", "2a", 0, 0, 0], ["Ba", "2a", 0, 0, 0.3581], ["Ba", "2b", 0, 0.5, 0.1732], ["Au", "2b", 0, 0.5, 0.6088], ["Bi", "2a", 0, 0, 0.5336], ["Bi", "2a", 0, 0, 0.8342], ["Bi", "2b", 0, 0.5, 0.7391]], "relaxed_in": "r²SCAN+rVV10", "starting_structure": "a calculated one from the Alexandria database"}, "values": {"filled_shells": {"Ba 5p": {"electrons_per_atom": 6.0, "centre_eV": -14.3, "lower_mark_eV": -14.6, "upper_mark_eV": -13.8}, "Au 5d": {"electrons_per_atom": 9.8, "centre_eV": -4.75, "lower_mark_eV": -5.1, "upper_mark_eV": -4.0}, "Bi 6s": {"electrons_per_atom": 1.9, "centre_eV": -10.81, "lower_mark_eV": -12.1, "upper_mark_eV": -8.1}, "Bi 6p": {"electrons_per_atom": 4.3, "centre_eV": -2.22, "lower_mark_eV": -5.0, "upper_mark_eV": -0.7}}, "states_at_the_fermi_level_per_eV_per_atom": 0.13, "mean_states_per_eV_per_atom_in_ranges_from_the_fermi_level": {"−1.5 to 0 eV": 0.45, "−0.3 to 0 eV": 0.18, "0 to 0.3 eV": 0.77, "0 to 1.5 eV": 0.6}, "shares_at_the_fermi_level_percent": {"Ba 5d": 47, "Bi 6p": 30, "Bi 6s": 3, "Au 5d": 1, "the rest": 18}, "states_at_the_fermi_level_per_eV_per_atom_of_its_element": {"Ba 5d": 0.14, "Au 5d": 0.011, "Bi 6s": 0.01, "Bi 6p": 0.09}}, "ground_state": {"method": "r²SCAN+rVV10", "program": "our DFT code", "energy_above_hull_meV_per_atom": 114, "magnetic_order": "none"}, "notes_on_the_results": {"notes": ["Averaged over about 0.1 eV, the curve that gives the ranges' means has 0.240 at its own Fermi level, so the figures at the Fermi level depend much on how the states are smeared and sampled.", "Within 1.5 eV of the Fermi level the density of states, per eV and atom and averaged over about 0.1 eV, is highest (1.09) at the lower end of that range. Within 1.5 eV of the Fermi level it is lowest (0.085) at −0.10 eV.", "The remaining notes are on the crystal's structure and ground state.", "Spin–orbit coupling takes the ground state's density of states at the Fermi level from 0.13 to 0.32 per eV per atom."]}, "run_times": {"this_property": ["Our DFT code, r²SCAN+rVV10 single point with density of states, 2 runs (7 atoms, 8×8×8 k-mesh, 14×14×14 k-mesh for the density of states): 1.9 to 2.6 min each on 16 vCPUs (Intel Xeon).", "Of these, the runs added for the analysis of the shells (methods run: r²SCAN+rVV10) used 42 vCPU-minutes.", "Of these, the runs added for the analysis of the Fermi level (methods run: r²SCAN+rVV10) used 30 vCPU-minutes.", "A calculation may also rest on runs that weren't added for it."]}}